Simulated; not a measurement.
{"formula": "CuZn", "space_group": "Pm-3m", "property": "dilute substitutional solute", "of": {"solute": "Si"}, "method": {"name": "r²SCAN supercell, relaxed in a fixed cell and corrected for its strain", "program": "dft", "known_error": "In pure non-magnetic metals, plain r²SCAN missed 22 measured heats of solution by 0.13 eV on average and up to 0.5, 32 changes of volume by 0.6 Å³ and up to 3.8, with transition metals' the worst, and 18 bindings with a vacancy by 0.07 eV and up to 0.2, and all three heats at saturation were 0.3 to 0.7 eV too high; no compound was checked."}, "notes": ["One atom of Si took the place of one of Zn or Cu in a supercell of 64 atoms that repeats every 10.1 Å, and the atoms were relaxed in the fixed cell. Each of two unlike sites was calculated."], "caution": "The crystal's structure or ground state is in some doubt; see the notes after the results.", "structure": {"cell": {"a": 2.919}, "sites": [["Cu", "1a", 0, 0, 0], ["Zn", "1b", 0.5, 0.5, 0.5]], "relaxed_in": "r²SCAN", "starting_structure": "a measured one from the Crystallography Open Database"}, "values": {"replaces": "Zn", "heat_of_solution_from_its_element_eV": 0.13, "chemical_potential_of_the_replaced_atom_for_that_heat_from_its_element_eV": -0.18, "heat_of_solution_at_saturation_eV": 0.37, "change_of_volume_Å3_per_solute_atom": -0.8, "strongest_binding_with_a_neighbouring_vacancy_that_is_not_rare_at_that_chemical_potential_eV": 0.04, "that_vacancy_is_of": "Cu"}, "ground_state": {"method": "r²SCAN", "program": "dft", "energy_above_hull_meV_per_atom": 2, "magnetic_order": "none"}, "notes_on_the_results": {"notes": ["Its heat of solution on Zn is 0.13 eV, counted from Si (space group Fd-3m). That is for the growth of the host that favours the solute most, with a chemical potential, counted from the element at 0 K, of −0.18 eV for Zn, in equilibrium with solid Cu₅Zn₈ from the Materials Project and solid Cu₃Zn (structure by analogy). The heat would be 1.02 eV on Cu, in the growth that favours each. At saturation the heat on Zn is 0.37 eV, with chemical potentials, counted from the elements at 0 K, of −0.24 eV for Si and −0.18 eV for Zn, in equilibrium with solid Cu₅Zn₈ from the Materials Project, solid Cu₃Zn (structure by analogy) and solid Cu₄Si from our own calculations. That heat depends on how stable solid Cu₃Zn and solid Cu₄Si really are, for which only a predicted structure was used. The higher the heat at saturation, the less dissolves.", "With the Si on Zn, relaxing moves the nearest atoms: 8 Cu by 0.08 Å inwards; 6 Zn by 0.06 Å outwards. The Si stays on the site, and as nearest neighbours has 8 Cu at 2.45 Å and 6 Zn at 2.98 Å. By the cell's stress and the host's bulk modulus, each atom of Si would shrink the crystal by 0.8 Å³, or 6% of a mean atom's volume. This state has no moments, and no run started with one on the solute.", "On Cu the Si would change the volume by +3.8 Å³, and has 8 Zn at 2.55 to 2.62 Å and 6 Cu at 2.62 to 3.26 Å.", "Its binding energy with a vacancy of Cu at 2.53 Å is 0.04 eV, so they attract. There the Si, which is on Zn, moves 0.18 Å towards the empty site. With other neighbours it is 0.25 eV for Zn at 2.92 Å. Each is counted from the solute and the vacancy in cells of their own, with every cell corrected for its strain. A lone vacancy takes 0.34 eV on Cu and 1.03 eV on Zn, in the growth for which the heat of solution is given. A kind that takes over 0.3 eV more than the cheapest is rare, and its binding doesn't count.", "No site between the atoms was calculated. Each cell was relaxed again after the Si, or a lone vacancy's neighbour, had been pushed 0.3 Å off its place, so that no symmetry could hold it. That lowered the cell's energy by 0.04 eV for the lone Si on Cu, and the results above are for that form. A lower form may still have been missed. Zero-point motion and the entropy of vibrations are left out.", "The remaining notes are on the crystal's structure and ground state.", "Learned potentials relaxed some other structures of this formula and put them higher, and DFT didn't calculate them, so one may still be lower."]}, "run_times": {"this_property": ["Choice of a supercell: 2 s on 16 vCPUs (Intel Xeon).", "r²SCAN single point, 3 runs (2 atoms, 6,912 k-points): 4 to 6 s each on 4 vCPUs (AMD EPYC), summing to 14 s.", "r²SCAN single point, 14 runs: from 16 s (64 atoms, 3×3×3 k-mesh, spin-polarised) to 5.3 min (64 atoms, 6×6×6 k-mesh) on 16 vCPUs, summing to 19 min.", "r²SCAN relaxation in a fixed cell, 19 runs (3×3×3 k-mesh): from 13 s (64 atoms, 2 steps) to 2.4 min (64 atoms, 4 steps) on 16 vCPUs, summing to 19 min.", "Together these used 10 vCPU-hours.", "Its runs, timed or not, include those on the perfect crystal, but not any shared ones behind its elements' energies and its competing phases."]}}